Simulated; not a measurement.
{"formula": "Ni2ZnGa2", "space_group": "P4/mbm", "property": "optical response and colour of a metal", "method": {"name": "r²SCAN", "program": "dft", "known_error": "In our tests on 21 metals, its reflectance near 633 nm missed the measured one by 4 percentage points in the median, but by 19 to 28 in copper, TiN and AuAl₂, and in an earlier test by 38 in VN."}, "notes": ["The spectrum is that of independent particles, without local fields or spin–orbit coupling. The free electrons' damping isn't calculated, but taken as 0.1 eV. The transitions between bands are smeared by 0.1 eV, and their lifetimes, which would smooth peaks and dips, are left out.", "A reflectance is a flat surface's at normal incidence, and the colour is that of its mirror reflection in daylight. They and ε are means over polarisations. The film is free-standing and has that mean ε, and the sunlight is AM1.5G. The sphere is far smaller than the wavelength, and a value for a range is a mean over photon energy.", "The lowest plasmon is taken as the first energy at which ε₁ rises through zero with an ε₂ under 2, or under 5 if that zero is sharp. The strongest peak of energy loss can lie far higher. Over 8 eV ε₁ often grazes zero, so the plasmon can be many eV wide, and another zero could have counted. Its energy hasn't been tested against measurement."], "caution": "The crystal's structure or ground state is in some doubt; see the notes after the results.", "values": {"unscreened_plasma_energy_of_free_electrons_eV": 5.04, "least_unscreened_plasma_energy_over_polarisations_eV": 4.79, "polarisation_of_plasmon_and_onset": "along c", "lowest_plasmon_eV": 13.91, "interband_onset_eV": null, "reflectance_percent": {"450 nm": 48, "550 nm": 58, "633 nm": 61, "650 nm": 61}, "permittivity_at_633_nm": {"ε1": -4.0, "ε2": 28}, "interband_ε2": {"0.5 eV": 44, "0.75 eV": 20, "1 eV": 13, "1.25 eV": 20, "1.5 eV": 28, "2 eV": 26, "3 eV": 12, "5 eV": 16}, "plasmonic_quality_−ε1/ε2_at_633_nm": 0.14, "colour_CIELAB": {"L*": 81, "a*": -1, "b*": 9, "C*": 9}, "sunlight_absorbed_by_an_opaque_piece_percent": 42, "daylight_through_a_10_nm_film_percent": 21, "width_of_hyperbolic_range_eV": 0.0, "absorption_of_a_small_sphere_in_water_um2_per_um3": {"400 to 700 nm": 16, "700 to 1350 nm": 5.1}, "mean_interband_ε2_from_800_to_2500_nm": 21}, "structure": {"cell": {"a": 6.583, "c": 2.977}, "sites": [["Ni", "4g", 0.146, 0.646, 0], ["Zn", "2a", 0, 0, 0], ["Ga", "4h", 0.348, 0.848, 0.5]], "relaxed_in": "r²SCAN", "starting_structure": "a calculated one from the Alexandria database"}, "ground_state": {"method": "r²SCAN", "program": "dft", "energy_above_hull_meV_per_atom": 100, "magnetic_order": "none"}, "notes_on_the_results": {"notes": ["The free electrons' plasma energy is 5.04 eV (4.8 across c and 5.5 along c). The plasmon is given for light polarised along c, where the crystal conducts best. That polarisation's ε₁ first rises through zero at 1.24 eV, but with an ε₂ of 12 that is too damped to count as a plasmon. The lowest zero that is sharp, or has little loss, is the plasmon at 13.91 eV.", "Up to 8 eV, the mean ε₂ of the transitions between bands has local peaks of 33 at 1.7 eV and 17 at 4.5 eV. For light polarised along c, the ε₂ of the transitions between bands is already over 1 at 0.3 eV, the lowest energy that is looked at, so no onset is given. A clear window, in which it stays under 1 just above the plasmon, is looked for only where the plasmon lies under 5 eV.", "At 633 nm, depending on the polarisation, it reflects 63% across c and 57% along c, a contrast of 6 points.", "The absorption of a small sphere of it in water has no strong, clear peak between 0.5 and 5 eV, but rises to 34 μm² per μm³ by 5 eV. The sphere's plasmon needs ε₁ near −3.5 and a small ε₂.", "From 2.34 eV to 3.28 eV, ε₁ is negative for one polarisation and positive for another, and that is the widest of several such stretches. But to count as hyperbolic it has to be larger in size than ε₂ in both, and no such range is 0.05 eV wide. Within that stretch it comes nearest at 2.74 eV, where ε is −3.3 + 13i across c and 2.9 + 12i along c.", "The remaining notes are on the crystal's structure and ground state.", "Another structure of this formula, one from Alexandria in space group P-3m1, lies 71 meV per atom below the crystal."]}, "run_times": {"this_property": ["r²SCAN single point with independent-particle optics (10 atoms, 450 k-points, 225-point k-mesh for the optics, 137 bands, k·p interpolation between the k-points): 1.9 min on 4 vCPUs (Intel Xeon)."]}}